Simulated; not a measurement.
{"formula": "ZnBeSe2", "space_group": "I-42d", "property": "point defect", "of": {"defect": "interstitial Be"}, "method": {"name": "r²SCAN supercell at one k-point, searched from several starting structures in PBEsol, corrected for its size, and set against HSE06's band edges", "program": "VASP 6.6.1, with our DFT code for the band edges and the permittivity, and pydefect 0.10.1 for the correction", "known_error": "This sort of defect wasn't checked systematically, but donors' levels deeper than 0.1 eV were 0.4 eV from measured ones on average, and anion vacancies' 0.6 eV; formation energies were 0.5 eV off for Schottky and Frenkel pairs, nearly all in halides, and a like calculation of neutral oxygen vacancies was 0.8 eV off."}, "notes": ["Charges from +2 to −4 were calculated, in a supercell of 48 atoms whose images lie 10.1 Å apart. There, at one mean-value k-point, away from Γ, VASP relaxed 15 defect structures with PBEsol, and then, with r²SCAN, the best at each charge that the defect held. A relaxation stops, often at its first step in the second functional, once it is predicted to gain under 4 meV more in the first or 8 meV in the second, and that gain is counted. One that runs out of steps may have up to 50 meV left. The size correction (after Kumagai and Oba) uses a static permittivity of 8.6 to 8.7 by axis.", "The remaining notes are on the crystal's structure and ground state.", "The gap in r²SCAN is typically 20 to 30% too narrow, by our tests."], "caution": "Some of these results are doubtful; see the notes after them.", "values": {"host_band_gap_eV": 3.61, "stable_charges": [2, 0, -2], "further_charges_may_be_stable": true, "transition_levels": [{"charges": "+2/0", "above_valence_band_eV": 2.39, "below_conduction_band_eV": 1.22}, {"charges": "0/-2", "above_valence_band_eV": 2.97, "below_conduction_band_eV": 0.64}], "formation_energy_with_fermi_level_at_valence_band_top_eV": {"+2": -0.61, "+1": 1.87, "0": 4.16, "-1": 7.13, "-2": 10.1, "-3": 14.37}, "formation_energy_with_fermi_level_in_mid_gap_eV": 3.0, "growth_for_these_energies": {"favours_the_defect": "most", "chemical_potentials_from_elements_at_0_K_eV": {"Be": -0.18}, "in_equilibrium_with": ["the phases into which the crystal would decompose, in its place", "elemental Zn", "solid BeSe from the Materials Project", "solid ZnSe from the Materials Project"]}, "opposite_growth": {"chemical_potentials_from_elements_at_0_K_eV": {"Be": -1.88}, "in_equilibrium_with": ["the phases into which the crystal would decompose, in its place", "elemental Se", "solid BeSe from the Materials Project"], "adds_to_formation_energy_eV": 1.7}, "capture_of_a_carrier": {"charge_before": 0, "captures": "hole", "zero_phonon_line_eV": 2.3, "relaxation_energy_eV": 0.85, "mean_phonon_energy_meV": 28, "huang_rhys_factor": 30.2, "classical_barrier_to_nonradiative_capture_eV": 0.62, "emission_peak_if_radiative_eV": 1.45, "emission_width_at_300_K_eV": 0.52}}, "structure": {"cell": {"a": 5.434, "c": 10.711}, "sites": [["Zn", "4a", 0, 0, 0], ["Be", "4b", 0, 0, 0.5], ["Se", "8d", 0.2815, 0.25, 0.125]], "relaxed_in": "r²SCAN", "starting_structure": "a calculated one, made by putting other elements into a structure from the Materials Project or the Crystallography Open Database and relaxing it with the learned potential PET-OMat"}, "ground_state": {"method": "r²SCAN", "program": "our DFT code", "energy_above_hull_meV_per_atom": 10, "magnetic_order": "none"}, "notes_on_the_results": {"notes": ["Aligned by the mean electrostatic potential, HSE06's valence-band top lies 0.34 eV below r²SCAN's, and its conduction-band bottom 0.11 eV above r²SCAN's, whose gap is 3.16 eV with the supercell's settings. Unless it is said below, a deep level stays put while those edges move, so its depth changes by that edge's shift.", "The level (+2/0) takes more than one electron at once, but there the charge +1 lies 0.09 eV higher, so near that a negative U isn't shown. The level (0/−2) takes more than one electron at once, but there the charge −1 lies 0.00 eV higher, so near that a negative U isn't shown.", "At a charge of +2, it has 4 Se at 2.26 to 2.30 Å. At a charge of 0, it has 1 Be at 2.09 Å, 2 Zn at 2.25 Å and 3 Se at 2.28 to 2.38 Å. At a charge of −2, it has 2 Se at 2.16 to 2.37 Å, 3 Zn at 2.21 to 2.59 Å and 1 Be at 2.21 Å, and 3 Zn atoms have moved 1.1 to 1.3 Å off their sites.", "These energies put the crystal 10 meV per atom above its competing phases of other formulas, which is within the functional's error, so it is taken as level with them, which narrows the chemical potentials' range or fixes them. From its element at 0 K, whatever else that would form, it costs 0.18 eV less.", "At a charge of 0 the defect can capture a hole from the valence-band top, which frees 2.30 eV. The atoms then move, by 6.6 amu^½ Å in mass-weighted distance, and give 0.85 eV to phonons, so the emission peaks at 1.45 eV. Of that relaxation, 0.11 eV is the correction for the cell's size, mostly for the ions' polarisation beyond it. The motion and its forces are only those within the cell. By the forces that set off that motion, the phonons' mean energy is 28 meV, and so the Huang–Rhys factor is 30. That makes the band 0.36 eV wide at half its height in the cold, and 0.52 eV at 300 K. The two states' parabolas cross 0.62 eV up, which is the classical barrier to capture without light. Any error in HSE06's gap passes into these energies. This capture is at the level (+1/0), 2.30 eV above the valence-band top and 1.31 eV below the conduction-band bottom. That isn't among the levels above, since the state at a charge of +1 misses being stable by 0.09 eV where it comes nearest. In that state, with one unpaired electron and 46% of the atoms' spin on one Be, it has 1 Be at 2.13 Å, 3 Se at 2.34 Å and 2 Zn at 2.51 Å. Stiff modes rule the phonons' mean energy, so the Huang–Rhys factor is a lower bound. In our tests in GaN, this method's emission peaks were 0.15 to 0.9 eV too low.", "At a charge of −4 at least one starting structure didn't settle, or rearranged the whole cell, and is left out. At a charge of −2 the defect has more electrons than its kind usually holds. The extra electrons may be trapped on the host's atoms beside it, and no run shows whether they would be lower if trapped far away.", "With the Fermi level at the valence-band top, the formation energy is 18.50 eV at a charge of −4. By these runs that charge is never stable, and in a larger cell the defect may not keep it.", "With the Fermi level less than 0.31 eV above the valence-band top its energy is below zero, so it would form until it had pushed the Fermi level back.", "The size correction reaches 1.6 eV, so the energy at a charge of −3 is less sure. Each charge's spin was chosen at a k-point that splits degenerate levels, and in PBEsol unless another came close there, so a higher one may be the true one. Only its likeliest places were calculated, so a lower one may have been missed. Only the nearest neighbours are listed, so longer bonds may be left out. HSE06 often makes so wide a gap too narrow, by a few tenths of an eV or, in the widest, by over 2 eV, so levels may lie further from one edge or both than is given, and one just inside the true gap may be missed. The edges' error also passes into the formation energies of charged states, and of those with a shallow or localised carrier."]}, "run_times": {"this_property": ["Our DFT code, r²SCAN single point (8 atoms, 75 k-points): 7 s on 4 vCPUs (AMD EPYC).", "Our DFT code, HSE06 single point with band energies (8 atoms, 32 k-points, bands at 1 k-point): 26 s on 16 vCPUs (AMD EPYC).", "Our DFT code, r²SCAN single point with band energies (8 atoms, 147 k-points, bands at 4 k-points): 8 s on 4 vCPUs (AMD EPYC).", "Our DFT code, r²SCAN DFPT Γ-point phonons, permittivity and Born charges with their ground state (8 atoms, 75 k-points, further k-points of its own for the field's response): 17 s on 16 vCPUs (AMD EPYC).", "pydefect, finite-size charge corrections, 21 runs: 2 to 3 s each on 4 vCPUs, summing to 51 s.", "Its runs, timed or not, include those on the perfect crystal, and any on an element, but not those behind its hull of competing phases."]}}